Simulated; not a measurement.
{"formula": "Nb12GaSn3", "space_group": "Pmmm", "property": "optical response and colour of a metal", "method": {"name": "r²SCAN", "program": "dft", "known_error": "In our tests on 21 metals, its reflectance near 633 nm missed the measured one by 4 percentage points in the median, but by 19 to 28 in copper, TiN and AuAl₂, and in an earlier test by 38 in VN."}, "notes": ["The spectrum is that of independent particles, without local fields or spin–orbit coupling. The free electrons' damping isn't calculated, but taken as 0.1 eV. The transitions between bands are smeared by 0.1 eV, and their lifetimes, which would smooth peaks and dips, are left out.", "A reflectance is a flat surface's at normal incidence, and the colour is that of its mirror reflection in daylight. They and ε are means over polarisations. The film is free-standing and has that mean ε, and the sunlight is AM1.5G. The sphere is far smaller than the wavelength, and a value for a range is a mean over photon energy.", "The lowest plasmon is taken as the first energy at which ε₁ rises through zero with an ε₂ under 2, or under 5 if that zero is sharp. The strongest peak of energy loss can lie far higher. Over 8 eV ε₁ often grazes zero, so the plasmon can be many eV wide, and another zero could have counted. Its energy hasn't been tested against measurement."], "structure": {"cell": {"a": 5.277, "b": 5.271, "c": 10.526}, "sites": [["Nb", "2i", 0.2623, 0, 0], ["Nb", "2j", 0.2456, 0, 0.5], ["Nb", "2r", 0, 0.5, 0.1198], ["Nb", "2r", 0, 0.5, 0.3731], ["Nb", "4v", 0.5, 0.2522, 0.2424], ["Ga", "1f", 0.5, 0.5, 0], ["Sn", "1h", 0.5, 0.5, 0.5], ["Sn", "2q", 0, 0, 0.2496]], "relaxed_in": "r²SCAN", "starting_structure": "a calculated one from the Alexandria database"}, "values": {"unscreened_plasma_energy_of_free_electrons_eV": 3.07, "polarisation_of_plasmon_and_onset": "none, as they are those of the mean ε", "lowest_plasmon_eV": 18.93, "interband_onset_eV": null, "reflectance_percent": {"450 nm": 54, "550 nm": 55, "633 nm": 57, "650 nm": 57}, "permittivity_at_633_nm": {"ε1": 1.6, "ε2": 26}, "interband_ε2": {"0.5 eV": 90, "0.75 eV": 55, "1 eV": 32, "1.25 eV": 36, "1.5 eV": 33, "2 eV": 26, "3 eV": 22, "5 eV": 9.6}, "colour_CIELAB": {"L*": 80, "a*": 2, "b*": 1, "C*": 2}, "sunlight_absorbed_by_an_opaque_piece_percent": 39, "daylight_through_a_10_nm_film_percent": 19, "width_of_hyperbolic_range_eV": 0.0, "absorption_of_a_small_sphere_in_water_um2_per_um3": {"400 to 700 nm": 11, "700 to 1350 nm": 4.3}, "mean_interband_ε2_from_800_to_2500_nm": 45}, "ground_state": {"method": "r²SCAN", "program": "dft", "energy_above_hull_meV_per_atom": 19, "magnetic_order": "none"}, "notes_on_the_results": {"notes": ["The free electrons' plasma energy is 3.07 eV (3.0 along a, 3.1 along b and 3.1 along c). The mean ε₁ first rises through zero at 1.07 eV, but with an ε₂ of 34 that is too damped to count as a plasmon. The lowest zero that is sharp, or has little loss, is the plasmon at 18.93 eV.", "The mean ε₂ of the transitions between bands is already over 1 at 0.3 eV, the lowest energy that is looked at, so no onset is given. A clear window, in which it stays under 1 just above the plasmon, is looked for only where the plasmon lies under 5 eV.", "The absorption of a small sphere of it in water has no strong, clear peak between 0.5 and 5 eV, but rises to 56 μm² per μm³ by 5 eV. The sphere's plasmon needs ε₁ near −3.5 and a small ε₂.", "From 1.60 eV to 1.80 eV, ε₁ is negative for one polarisation and positive for another, and that is the widest of several such stretches. But to count as hyperbolic it has to be larger in size than ε₂ in both, and no such range is 0.05 eV wide. Within that stretch it comes nearest at 1.73 eV, where ε is −1.3 + 26i along a, 1.3 + 28i along b and −0.35 + 28i along c."]}, "run_times": {"this_property": ["r²SCAN single point with independent-particle optics (16 atoms, 196 k-points, 98-point k-mesh for the optics, 254 bands, k·p interpolation between the k-points): 4.5 min on 4 vCPUs (AMD EPYC)."]}}